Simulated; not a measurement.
{"step": "AlH2(N(CH3)3)* → AlH2* + N(CH3)3*", "face": "Pt(111)", "about": "Part of a network of reactions for the thermal atomic layer deposition of Pt on itself. The slab was cut from the crystal at rev-vdW-DF2's lattice (a = 3.954 Å), and is 6.8 Å thick, with its lowest 50% of atoms held. In rev-vdW-DF2's tests of this slab with Cl, CO and an adatom, a finer k-mesh than the energies' moved an energy of adsorption by up to 0.02 eV (1.5%), a wider cell (where the site was the same) by 0.03 eV (1.7%), and more held layers by 0.04 eV (2.7%), where the percentages are of those energies' mean size.", "method": "Plane-wave PAW DFT in our DFT code. rev-vdW-DF2 made the structures and vibrations, from starts that learned potentials proposed, and r²SCAN+rVV10, optB88-vdW and RPBE are single points on those structures. optB88-vdW is close kin to rev-vdW-DF2, so their agreement shows little, and RPBE has no dispersion, so it binds large fragments too weakly. A star marks what is adsorbed. Each fragment is alone in its cell on a clean face, where a film that grows is crowded and rough. Energies are electronic, with no zero-point energy unless they say so. The slab is Pt76, with its lowest 38 atoms held, in a cell of 1.29 nm² by 27.5 Å, with a dipole correction. Its k-mesh is 2×2 shifted for structures and 3×3 shifted for energies, which are extrapolated from a Gaussian smearing of 0.2 eV. Each energy had a search for lower electronic states. rev-vdW-DF2's also tested for a magnet, and the other methods have spin only where it found one. Wavenumbers are with the slab held still, so by the reduced mass the stretch of a bond to one of its atoms is too low, by up to about half where that atom is much the lighter. Reactants and products are each at their lowest found, and apart, from runs that aren't among those timed here. Atoms count as bonded within 1.22 times the sum of their covalent radii plus 0.1 Å, and hollows of different stacking aren't told apart.", "search": "The learned potential PET-MAD began 36 scans and 80 guesses with the bonds half made, and refined the lowest. Another learned potential climbed from 32 copies of the lowest tops. DFT tried 4 of the lowest paths, and a lower one may exist. Moves between sites and conformers are taken to be faster than the step. One calculator jumped between all these structures, which is the likely cause of any warning on its trajectory's energy.", "known_errors": ["Against 15 barriers of small molecules on Ru, Rh, Ir and NiAl, derived from measurements (three are those of functionals that match molecular beams, one of them RPBE), the mean absolute error was 0.41 eV (46% of the mean size) in rev-vdW-DF2, 0.50 (55%) in r²SCAN+rVV10, 0.35 (39%) in optB88-vdW and 0.16 (18%) in RPBE. On average rev-vdW-DF2 put the 7 from the gas 0.56 eV (77%) too low, the 5 splittings on the surface 0.29 eV (31%) too low and the 3 recombinations 0.28 eV (22%) too high. In rev-vdW-DF2, 29 differences between them of over 0.2 eV (0.87 on average) were 58% off, and 86% had the right sign. So rev-vdW-DF2 missed our pass mark (0.2 eV and 25%, with differences under 50% off and 85% right in sign). RPBE met it. Trends between faces are barely tested. No measured case had a halogen, a precursor or a large ligand, or was on Mo or a silicide.", "In all 26 whole reactions that were checked against tabulated enthalpies (of metal halides, carbonyls and RuO₄), all four methods put the way from the gaseous precursor to the film too far uphill, by a mean 1.6 to 1.9 eV a molecule (47% to 57% of the mean size). Their spread doesn't show this error, and how it's shared among the steps is unknown.", "A random 162 steps were searched again on PET-MAD alone, about three times as hard and from another seed. In rev-vdW-DF2 its top was over 0.1 eV lower (about 14% of a typical barrier) in 24, and that much higher in 11. Only 10 of the lower ones were converged saddles that lead to the products, and those were at most 0.5 eV lower.", "As a test of the program alone, VASP made r²SCAN+rVV10 single points on the same structures for 1099 steps of smaller fragments without spin. Its barriers differed from our DFT code's by a mean 0.004 eV (0.6% of their mean size), and by at most 0.03."], "outcome": "On the lowest proposed path DFT couldn't converge this step's saddle, so the barrier is only an estimate, which may be too high or too low. The top is no stationary point: DFT relaxed it with its reacting coordinates held where PET-MAD's path was highest, and with springs on any other bond within the adsorbate that was about to part. Its distances from the slab were held too, as a first relaxation slid away from that point or was otherwise unsound. ", "reaction_energy_eV": {"rev-vdW-DF2": -3.1, "r²SCAN+rVV10": -3.65, "optB88-vdW": -2.87, "RPBE": -2.31, "range": "1.34 eV, 45% of their mean size (0.78 eV without RPBE)", "signs": "agree"}, "in_rev-vdW-DF2": {"apart": {"AlH2(N(CH3)3)*": "no bond to the slab", "AlH2*": "Al to 3 Pt; H to 1 Pt (×2)", "N(CH3)3*": "N to 1 Pt"}, "at_the_top": {"bonds_to_the_slab_Å": "none, and the nearest contact is 2.09 Å", "own_bonds_Å": {"Al1–N6": 1.94, "C2–N6": 1.5, "N6–C7": 1.49, "N6–C11": 1.5, "Al1–H15": 1.58, "Al1–H16": 1.57}, "bader_charge_e": 0.74, "bader_charges_e": {"Al1": 2.2, "C2": 0.22, "N6": -1.22, "C11": 0.16}, "work_function_eV": {"clean": 5.95, "with_it": 3.63}, "largest_move_of_a_slab_atom_Å": 0.04, "wavenumbers_cm-1": "20 28 30 47 51 98 142 208 219 263 286 303 328 379 405 500 518 568 715 781 936 957 1027 1032 1071 1186 1202 1216 1319 1359 1367 1386 1391 1407 1421 1445 1450 1924 1976 2540 2715 2914 2931 2945 2988 3010 3017 3047", "structure_Å": "Al1 0.00 0.00 5.08; C2 1.18 -1.32 2.95; H3 0.16 -1.42 2.54; H4 1.90 -1.37 2.10; H5 1.40 -2.15 3.64; N6 1.33 -0.02 3.68; C7 2.78 0.20 3.98; H8 2.90 1.13 4.55; H9 3.16 -0.64 4.57; H10 3.33 0.27 3.03; C11 0.84 1.16 2.89; H12 -0.18 0.97 2.50; H13 0.87 2.06 3.52; H14 1.51 1.34 2.00; H15 0.53 0.64 6.43; H16 -1.37 -0.63 4.66"}}, "notes": ["Past the top further bonds part, to give AlH* + N(CH3)3* + H*, so the path doesn't end at the equation's products, and any backward rate follows only from detailed balance."], "doubts": ["Some of these results are doubtful; see the notes after them."], "notes_on_the_results": {"doubts": ["AlH2(N(CH3)3)* has a pose 3.83 eV lower in rev-vdW-DF2 that counts as broken, though its Al–H distance is only 2.25 Å, so its energy depends on where a bond is taken to end."]}, "run_times": ["a search for a fragment's poses with the learned potential PET-MAD (92 atoms): 679 s on 16 vCPUs (Intel Xeon).", "a search for a step's saddles with the learned potential PET-MAD (92 atoms): 6,153 s on 16 vCPUs (Intel Xeon).", "rev-vdW-DF2 search for a saddle and its ends in our DFT code, with the learned potential PET-MAD choosing the steps (92 atoms): 11,879 s on 16 vCPUs (AMD EPYC).", "rev-vdW-DF2 relaxation of a slab in our DFT code (76 atoms): 85 s on 16 vCPUs (Intel Xeon).", "rev-vdW-DF2 single point on a slab in our DFT code, with a search for lower electronic states, 3 runs (76 to 92 atoms): 122 to 1,345 s each on 16 vCPUs (AMD EPYC, Intel Xeon).", "r²SCAN+rVV10 single point on a slab in our DFT code, with a search for lower electronic states, 2 runs (76 to 92 atoms): 477 to 589 s each on 16 vCPUs (AMD EPYC, Intel Xeon).", "optB88-vdW single point on a slab in our DFT code, with a search for lower electronic states, 2 runs (76 to 92 atoms): 171 to 224 s each on 16 vCPUs (Intel Xeon).", "RPBE single point on a slab in our DFT code, with a search for lower electronic states, 2 runs (76 to 92 atoms): 92 to 178 s each on 16 vCPUs (Intel Xeon).", "searches for saddles and their ends with a learned potential, and not DFT (92 atoms): 10 s on one shared H100.", "rev-vdW-DF2 relaxation of a held top in our DFT code, with the learned potential PET-MAD choosing the steps (92 atoms): 130 s on 16 vCPUs (Intel Xeon).", "rev-vdW-DF2 force constants of an adsorbate by finite differences in our DFT code, 3 runs (92 atoms): 952 to 2,216 s each on 16 vCPUs (Intel Xeon)."]}